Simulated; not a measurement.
{"material": "amorphous SiO₂/largely crystalline HfO₂ with an oxide layer of 50% Hg and 50% Zr", "family": "dipole layers between amorphous silica and largely crystalline hafnia", "design": {"dopant": "Zr", "codopant": "Hg", "share": 50}, "added_cations_1e14_per_cm2": {"Hg": 3.63, "Zr": 3.63}, "method": "Learned potentials made this structure. NEP89 quenched the two films, and PET-MAD relaxed them, and then, with every mass set to 25 u, melted the middle of the stack at 5000 K, held it at 3200 K for 4.5 ps, cooled it to 1400 K in 9 ps and then to 100 K, and relaxed it. r²SCAN at 500 eV (PAW, Γ point, dipole correction) then relaxed it for up to 12 steps, towards 0.12 eV/Å. Atoms tagged 0 stayed where the potentials put them, and those tagged 2 moved as one body. The undoped stacks' and crystalline oxides' values were calculated beforehand in the DFT code, with the same PAW files. A threshold shift is the vacuum step of a blank, which is the same stack with a layer of HfO₂, less this stack's.", "check_against_measurements": "This method missed its check: for six elements, differences between mean shifts were 0.32 V off, where 0.25 was allowed and predicting no change gives 0.44. That supports a large change's direction, and not its size. The other quantities are unchecked. No measured shift was compared for Hg. No measured shift was compared for Zr.", "limits": "There is no silicon channel, gate metal or fixed charge, and the layer was put at the interface by hand. The potentials have no explicit long-range electrostatics. PET-MAD's energies favour large dipoles more than r²SCAN's do, so it probably exaggerates differences between layers. The slab's free faces can set its gap. The melt's height is fixed by an assumed volume for each oxide, which the added thickness mostly repeats.", "note": "This is one small glass. Its step scatters from glass to glass by 0.6 to 1.2 V, depending on the layer, so only the mean of many is a prediction. A state's shares are as the DFT code divides it among the atoms, and another division would give other shares.", "zero_of_the_shifts": "The blank only adds HfO₂ to HfO₂, which should shift nothing, yet its vacuum step lies 0.26 ± 0.05 V from that of the stack with no layer, for an unknown cause. So the zero of these shifts is unsure by about that much, and those from the blank were mostly more negative than the measured ones.", "left_out_of_the_mean_because": "the gap was under 0.2 eV", "r2SCAN": {"vacuum_step_hafnia_less_silica_eV": -0.033, "slab_gap_eV": 0.006, "highest_filled_state_shares": {"O": 0.45, "Si": 0.03, "Hf": 0.0, "Hg": 0.52, "Zr": 0.0}, "lowest_empty_state_shares": {"O": 0.96, "Si": 0.0, "Hf": 0.02, "Hg": 0.0, "Zr": 0.01}, "threshold_shift_V": -1.575, "largest_force_left_eV_per_angstrom": 0.103, "dopants": {"Hg": {"effective_coordination_number": 2.63, "oxygen_bond_angstrom": 2.222, "share_of_its_oxygens_on_Si": 0.75, "share_of_its_oxygens_on_Hf": 0.25}, "Zr": {"effective_coordination_number": 5.73, "oxygen_bond_angstrom": 2.106, "share_of_its_oxygens_on_Si": 0.35, "share_of_its_oxygens_on_Hf": 0.7}}, "Si_O_Si_bridges": 40, "oxygens_on_one_Si": 15, "O_O_bonds": 0}, "structure_from_the_learned_potentials": {"cell_angstrom": [10.5, 10.5, 29.0], "elements": "O O O Si O Si O Si O O O Si Si O Si O Si O O Si O O O Si Si O O O Si Si O Si O Si O Si O Si O Si O O Si O Si O O O O Si O O O O O O O O O O Si O Si O Si O O O O O Si O Hf Hf O Hf O O O O O O Hf O Hf Hf O Hf O Hf O O O O O Hf Hf Hf O O Hf O Hf O O O O Hf Hf O O O Hf O O O Hf O O Hf O O O Hf O O O O O O Hf O Hf O O O Hf O O Hf O O Hf O Hg Hg O O Zr O Hg O O O O Zr O O Zr Hg O Zr O O", "tags": "11101001101000111110100100000011100101010110010010110101001111001000111022211212212212111122111211121212112121212212112221222121211121221212122111111111111111111111", "positions_angstrom": [[2.595, 5.886, 9.932], [1.864, 9.858, 13.557], [1.723, 9.698, 10.58], [3.048, 6.274, 8.474], [3.095, 4.937, 12.277], [3.704, 4.766, 6.008], [3.866, 1.414, 7.519], [1.249, 9.324, 12.163], [9.323, 7.518, 11.34], [5.513, 8.206, 5.394], [5.236, 6.58, 12.22], [8.765, 9.824, 6.326], [5.03, 0.634, 8.336], [2.208, 0.648, 5.57], [10.422, 6.715, 12.299], [7.264, 2.457, 17.96], [5.605, 7.987, 8.641], [3.748, 6.348, 14.41], [8.394, 1.575, 9.861], [8.962, 6.721, 6.518], [7.551, 9.114, 14.279], [8.94, 5.704, 7.797], [10.147, 10.12, 5.482], [2.031, 4.926, 11.094], [7.987, 1.631, 8.313], [7.657, 6.452, 5.547], [0.04, 3.918, 8.954], [5.44, 9.821, 7.444], [5.764, 9.775, 5.837], [8.961, 4.293, 8.594], [10.212, 9.87, 12.158], [4.704, 9.632, 16.378], [0.843, 1.318, 9.252], [3.611, 1.467, 5.918], [2.461, 5.691, 5.405], [4.294, 5.611, 13.105], [8.666, 0.412, 7.516], [8.557, 2.801, 10.948], [1.766, 6.825, 7.652], [0.81, 10.181, 9.242], [6.324, 6.992, 7.591], [8.206, 4.166, 10.047], [2.084, 9.654, 15.21], [6.371, 1.542, 8.386], [6.106, 6.777, 5.986], [7.833, 9.805, 11.55], [8.414, 3.063, 7.664], [5.112, 5.533, 5.582], [1.228, 7.711, 12.317], [1.471, 6.856, 6.043], [4.375, 0.214, 9.701], [9.853, 9.509, 9.6], [4.819, 0.511, 5.242], [1.249, 0.176, 16.148], [8.879, 8.308, 6.922], [5.15, 4.264, 13.625], [3.632, 4.993, 7.629], [3.628, 3.132, 5.596], [0.55, 5.398, 11.552], [10.155, 2.693, 11.242], [9.204, 9.132, 11.069], [6.399, 8.571, 9.805], [1.202, 9.896, 5.988], [1.726, 8.403, 5.509], [6.089, 4.382, 14.992], [1.096, 9.805, 7.593], [4.09, 7.516, 8.672], [7.354, 10.024, 5.51], [7.723, 2.566, 12.274], [2.028, 3.399, 10.515], [0.654, 2.768, 9.959], [10.402, 6.494, 5.776], [4.326, 9.492, 23.324], [9.583, 9.488, 23.336], [5.473, 0.739, 23.758], [3.192, 9.488, 19.65], [4.402, 4.259, 19.922], [0.547, 2.487, 21.94], [1.84, 2.496, 18.074], [5.799, 5.991, 21.939], [5.469, 4.242, 23.753], [4.525, 7.955, 19.571], [4.322, 5.989, 23.324], [8.329, 2.488, 21.753], [5.797, 0.799, 18.502], [1.664, 0.739, 22.222], [9.695, 4.266, 19.497], [8.079, 9.369, 16.23], [4.843, 8.021, 16.587], [8.724, 6.052, 19.558], [0.55, 9.489, 21.941], [8.324, 5.991, 21.753], [8.812, 0.751, 15.458], [9.908, 6.096, 17.579], [4.692, 2.472, 18.131], [1.659, 7.738, 22.218], [5.732, 4.207, 18.45], [3.203, 2.534, 19.605], [7.041, 9.464, 18.279], [3.033, 0.744, 23.697], [0.73, 0.733, 18.16], [0.226, 7.734, 23.751], [3.133, 6.096, 19.661], [5.469, 7.74, 23.755], [7.267, 7.669, 20.078], [9.58, 9.76, 17.741], [8.287, 0.74, 23.715], [6.085, 7.491, 18.251], [4.324, 2.489, 23.326], [7.113, 3.996, 20.109], [3.072, 5.986, 21.735], [6.821, 2.952, 15.134], [1.66, 4.237, 22.219], [3.078, 9.5, 21.736], [7.17, 5.737, 18.31], [5.804, 9.492, 21.945], [8.606, 2.511, 19.615], [4.45, 0.74, 20.0], [3.03, 4.241, 23.692], [9.581, 2.485, 23.336], [0.544, 5.986, 21.936], [1.975, 6.536, 18.02], [8.284, 7.74, 23.71], [6.914, 4.24, 22.235], [0.226, 4.236, 23.754], [9.769, 7.812, 19.449], [3.077, 2.487, 21.735], [9.738, 0.754, 19.768], [3.03, 7.741, 23.687], [7.187, 0.81, 20.076], [8.602, 9.515, 19.617], [1.915, 4.351, 19.974], [9.578, 5.986, 23.335], [9.766, 8.1, 15.844], [8.283, 4.239, 23.709], [8.333, 9.497, 21.754], [0.452, 7.968, 17.517], [0.23, 0.736, 23.756], [2.058, 7.746, 20.261], [6.919, 0.741, 22.239], [1.906, 0.816, 20.032], [5.803, 2.49, 21.946], [6.914, 7.74, 22.236], [5.162, 4.654, 16.282], [5.803, 10.389, 11.214], [5.341, 2.027, 12.777], [1.6, 9.396, 18.409], [6.091, 10.488, 16.301], [3.325, 6.209, 16.337], [1.96, 8.124, 15.886], [6.443, 7.804, 13.267], [4.546, 5.954, 18.133], [7.461, 7.503, 16.616], [9.858, 2.35, 17.772], [9.771, 6.34, 13.71], [8.922, 6.221, 15.575], [4.167, 10.134, 17.845], [7.191, 5.538, 14.767], [8.445, 2.523, 16.211], [8.291, 0.671, 13.333], [3.693, 10.006, 15.202], [0.596, 4.21, 17.639], [1.979, 4.711, 16.315], [9.571, 4.194, 15.981]]}, "structure_after_r2SCAN": {"cell_angstrom": [10.5, 10.5, 29.0], "elements": "O O O Si O Si O Si O O O Si Si O Si O Si O O Si O O O Si Si O O O Si Si O Si O Si O Si O Si O Si O O Si O Si O O O O Si O O O O O O O O O O Si O Si O Si O O O O O Si O Hf Hf O Hf O O O O O O Hf O Hf Hf O Hf O Hf O O O O O Hf Hf Hf O O Hf O Hf O O O O Hf Hf O O O Hf O O O Hf O O Hf O O O Hf O O O O O O Hf O Hf O O O Hf O O Hf O O Hf O Hg Hg O O Zr O Hg O O O O Zr O O Zr Hg O Zr O O", "tags": "11101001101000111110100100000011100101010110010010110101001111001000111022211212212212111122111211121212112121212212112221222121211121221212122111111111111111111111", "positions_angstrom": [[2.634, 5.877, 9.927], [2.3, 10.078, 13.339], [1.903, 9.818, 10.46], [3.048, 6.274, 8.474], [3.597, 4.861, 12.076], [3.704, 4.766, 6.008], [3.866, 1.414, 7.519], [1.542, 9.444, 12.06], [9.693, 7.492, 11.341], [5.513, 8.206, 5.394], [5.661, 6.688, 12.054], [8.765, 9.824, 6.326], [5.03, 0.634, 8.336], [2.208, 0.648, 5.57], [10.849, 6.813, 12.316], [7.912, 2.761, 17.762], [5.605, 7.971, 8.63], [4.104, 6.453, 14.154], [8.384, 1.581, 9.874], [8.962, 6.721, 6.518], [7.954, 9.338, 14.154], [8.94, 5.704, 7.797], [10.147, 10.12, 5.482], [2.3, 4.872, 11.128], [7.987, 1.631, 8.313], [7.657, 6.452, 5.547], [0.04, 3.918, 8.954], [5.44, 9.821, 7.444], [5.764, 9.775, 5.837], [8.961, 4.293, 8.594], [10.468, 9.866, 12.156], [5.282, 9.992, 16.116], [0.87, 1.378, 9.194], [3.611, 1.467, 5.918], [2.461, 5.691, 5.405], [4.733, 5.68, 12.9], [8.666, 0.412, 7.516], [8.61, 2.82, 10.936], [1.766, 6.825, 7.652], [0.889, 10.241, 9.206], [6.324, 6.992, 7.591], [8.224, 4.173, 10.052], [2.649, 9.958, 14.972], [6.371, 1.542, 8.386], [6.106, 6.777, 5.986], [8.016, 9.627, 11.506], [8.414, 3.063, 7.664], [5.112, 5.533, 5.582], [1.632, 7.828, 12.215], [1.471, 6.856, 6.043], [4.489, 0.259, 9.775], [9.978, 9.532, 9.606], [4.819, 0.511, 5.242], [1.863, 0.494, 15.93], [8.879, 8.308, 6.922], [5.664, 4.42, 13.463], [3.632, 4.993, 7.629], [3.628, 3.132, 5.596], [0.917, 5.38, 11.773], [10.202, 2.711, 11.226], [9.461, 9.1, 11.099], [6.466, 8.535, 9.748], [1.202, 9.896, 5.988], [1.726, 8.403, 5.509], [6.645, 4.628, 14.792], [1.096, 9.805, 7.593], [4.09, 7.516, 8.672], [7.354, 10.024, 5.51], [7.785, 2.629, 12.284], [2.115, 3.374, 10.515], [0.712, 2.804, 9.952], [10.402, 6.494, 5.776], [5.012, 9.821, 23.089], [10.269, 9.816, 23.101], [6.159, 1.068, 23.523], [3.877, 9.832, 19.413], [5.084, 4.574, 19.705], [1.232, 2.816, 21.705], [2.486, 2.791, 17.835], [6.484, 6.32, 21.704], [6.155, 4.57, 23.518], [5.225, 8.346, 19.311], [5.008, 6.317, 23.089], [9.015, 2.816, 21.518], [6.455, 1.128, 18.238], [2.35, 1.068, 21.987], [10.362, 4.546, 19.308], [8.748, 9.702, 16.072], [5.42, 8.372, 16.33], [9.391, 6.366, 19.352], [1.235, 9.817, 21.706], [9.01, 6.319, 21.518], [9.363, 1.02, 15.255], [10.618, 6.406, 17.47], [5.36, 2.817, 17.892], [2.345, 8.066, 21.983], [6.431, 4.524, 18.244], [3.888, 2.842, 19.359], [7.723, 9.807, 18.026], [3.719, 1.072, 23.462], [1.389, 1.026, 17.963], [0.912, 8.062, 23.516], [3.864, 6.378, 19.447], [6.154, 8.068, 23.52], [7.935, 7.954, 19.806], [10.254, 10.089, 17.546], [8.973, 1.068, 23.48], [6.775, 7.816, 18.037], [5.009, 2.817, 23.091], [7.802, 4.367, 19.864], [3.758, 6.314, 21.5], [7.389, 3.229, 15.056], [2.346, 4.566, 21.984], [3.764, 9.828, 21.502], [7.922, 6.031, 17.979], [6.49, 9.82, 21.71], [9.25, 2.778, 19.422], [5.133, 1.074, 19.743], [3.715, 4.569, 23.458], [10.267, 2.813, 23.101], [1.23, 6.315, 21.701], [2.732, 6.971, 17.813], [8.969, 8.068, 23.475], [7.6, 4.568, 22.0], [0.912, 4.564, 23.519], [10.43, 8.147, 19.256], [3.762, 2.815, 21.5], [10.42, 1.055, 19.598], [3.716, 8.07, 23.452], [7.855, 1.127, 19.828], [9.276, 9.849, 19.415], [2.57, 4.705, 19.65], [10.264, 6.314, 23.1], [10.33, 8.379, 15.712], [8.969, 4.567, 23.474], [9.019, 9.825, 21.519], [1.088, 8.287, 17.316], [0.916, 1.065, 23.522], [2.765, 8.045, 19.989], [7.604, 1.069, 22.004], [2.59, 1.146, 19.786], [6.489, 2.818, 21.711], [7.599, 8.069, 22.001], [5.7, 5.017, 16.044], [6.124, 10.369, 11.001], [5.343, 2.123, 12.663], [2.254, 9.7, 18.202], [6.676, 10.832, 16.061], [4.084, 6.633, 16.113], [2.571, 8.453, 15.665], [6.859, 7.913, 13.162], [5.303, 6.302, 17.953], [7.983, 7.847, 16.345], [10.483, 2.605, 17.595], [10.271, 6.57, 13.771], [9.42, 6.474, 15.563], [4.752, 10.509, 17.573], [7.74, 5.786, 14.554], [9.079, 2.797, 16.012], [8.028, 0.794, 13.323], [4.272, 10.33, 14.904], [1.16, 4.425, 17.625], [2.643, 5.226, 16.438], [10.164, 4.488, 15.9]]}, "run_times": ["melt and quench of 2 cells with the learned potential PET-MAD, 64 runs (164 atoms): 2,432 to 6,068 s each on 4 vCPUs (AMD EPYC, Intel Xeon).", "r²SCAN relaxation, 117 runs (164 atoms): 139 to 2,108 s each on 16 vCPUs (AMD EPYC, Intel Xeon).", "HSE06 single point, 2 runs (164 atoms): 415 to 482 s each on 16 vCPUs (AMD EPYC)."]}